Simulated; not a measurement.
{"material": "amorphous Sb₂₇As₂₀Te₅₃", "nominal_atomic_percent": {"As": 20.0, "Sb": 27.0, "Te": 53.0}, "how_its_cells_were_made": "A learned potential (a NEP) cooled 6 melts of about 100 atoms (starting temperature 1200 K) at 0.7 to 2.1 K/ps, under 0.3 GPa, and another, PET-MAD, annealed them. VASP, in r²SCAN+rVV10 without spin, then relaxed each glass's atoms and volume at 0 K. The melts were cooled under a load, which was chosen to bring six trial glasses near their measured densities. So fast a quench leaves more disorder than a real glass has, and the composition may really crystallise or unmix.", "cell": "Number 2 of 6. One cell's values scatter about the glass's.", "atoms_in_the_cell": {"As": 20, "Sb": 28, "Te": 54}, "structure": {"method": "A learned potential's quench, last relaxed in r²SCAN+rVV10 by our DFT code.", "cubic_cell_side_angstrom": 15.055, "positions_angstrom": {"As": [[10.38, 0.14, 9.61], [13.52, 0.19, 5.34], [0.16, 11.96, 14.64], [14.78, 12.92, 12.37], [5.99, 7.73, 11.86], [1.22, 4.82, 6.95], [8.53, 12.56, 10.55], [6.26, 3.85, 4.72], [6.72, 3.93, 7.19], [1.1, 3.14, 13.27], [0.83, 9.55, 14.33], [11.86, 13.41, 5.63], [0.22, 12.71, 7.08], [12.1, 2.02, 4.4], [10.02, 12.95, 8.59], [11.76, 9.4, 5.81], [4.3, 3.8, 7.82], [11.49, 7.18, 4.63], [10.21, 13.9, 11.83], [6.59, 5.72, 10.48]], "Sb": [[7.23, 3.05, 1.04], [8.41, 4.39, 12.06], [4.21, 4.41, 13.91], [5.07, 9.53, 5.03], [4.67, 9.37, 1.07], [13.06, 2.57, 10.84], [9.95, 11.62, 0.27], [10.56, 7.73, 0.6], [1.18, 5.37, 1.58], [4.63, 0.88, 10.97], [2.96, 1.43, 4.79], [12.86, 8.84, 8.28], [7.36, 7.49, 7.96], [1.6, 10.72, 5.87], [10.08, 0.67, 1.81], [9.51, 14.47, 4.9], [1.82, 14.61, 12.73], [0.7, 11.09, 10.65], [3.63, 9.44, 8.91], [6.91, 1.19, 7.34], [0.13, 6.43, 11.46], [12.34, 12.25, 3.26], [7.77, 14.95, 13.45], [0.17, 1.04, 14.66], [10.96, 6.24, 9.49], [12.72, 3.65, 6.52], [2.23, 7.13, 3.6], [9.52, 10.18, 11.41]], "Te": [[4.73, 13.01, 10.96], [1.75, 13.39, 9.1], [10.3, 5.59, 6.31], [4.25, 11.61, 6.93], [13.84, 6.98, 1.81], [2.68, 12.83, 14.82], [14.95, 14.48, 3.19], [12.92, 0.42, 8.98], [9.66, 11.49, 3.17], [7.75, 14.23, 1.14], [6.65, 9.51, 9.99], [10.23, 6.53, 12.3], [3.77, 1.21, 7.81], [10.17, 9.65, 8.7], [7.99, 13.12, 6.91], [12.2, 4.72, 1.52], [1.92, 9.82, 1.78], [6.78, 5.52, 14.7], [9.74, 2.51, 14.7], [8.3, 9.24, 14.84], [12.13, 14.09, 0.55], [4.58, 7.2, 7.44], [4.94, 7.09, 2.77], [7.72, 9.38, 5.89], [14.06, 4.72, 13.41], [3.38, 7.68, 11.45], [5.78, 1.33, 4.15], [12.62, 0.83, 13.38], [2.75, 1.31, 1.73], [12.29, 10.0, 0.5], [13.65, 5.12, 9.37], [2.99, 10.3, 12.91], [13.87, 10.03, 4.43], [2.46, 6.65, 14.47], [5.24, 1.27, 13.71], [14.3, 5.73, 5.43], [7.32, 1.25, 10.24], [6.29, 12.48, 13.22], [5.64, 11.32, 2.88], [9.75, 3.73, 9.53], [0.33, 2.34, 7.01], [13.51, 11.6, 8.8], [8.62, 3.71, 3.46], [3.96, 3.75, 1.67], [2.21, 13.69, 4.55], [9.73, 1.6, 6.73], [2.98, 4.65, 4.99], [0.87, 2.3, 10.76], [4.4, 4.32, 10.57], [1.15, 8.51, 7.59], [11.75, 11.82, 12.29], [9.4, 7.82, 3.14], [13.68, 8.75, 11.74], [13.77, 2.67, 2.49]]}}, "density": {"method": "The volume that VASP's r²SCAN+rVV10 gave after the learned potential's quench.", "known_error": "It was about 4% under the measured density in 32 chalcogenide glasses and films.", "g_per_cm3": 5.74}, "thermal_conductivity": {"method": "Calculated by the harmonic theory of Allen and Feldman, in r²SCAN+rVV10 without spin, by our plane-wave PAW DFT code. That relaxed the cell's atoms again at its volume, to 0.003 eV/Å, and found its force constants by perturbation theory, at 300 eV and Γ. They were interpolated to 4×4×4 wavevectors. The long-ranged forces of the Born charges are left out in this cell, where the filled and empty levels at that k-point, which may be a defect's, lie within 0.5 eV, and the levels there are smeared by 0.05 eV. A mode's diffusivity sums its couplings to the others by the heat flux, and we gave that sum's delta function a Gaussian's standard deviation of 0.28 meV, which is four spacings of the lower half of the modes. The modes have Bose–Einstein statistics, and the structure is frozen at every temperature. Anharmonicity, the long free paths of sound waves, any electrons' heat and a film's interfaces are left out.", "known_error": "It usually reads low, and it failed its check on changes. For about 35 chalcogenide glasses and films at room temperature, it gave a median of about 0.75 of the measured value, and 0.6 to 1.15 for eight in ten. Most bulk selenides read about 0.7, as did Ge₂Sb₂Te₅, the best-measured film, while one laboratory's films and two Te-rich glasses mostly read high. It followed the changes among bulk Ge–Ga–Se glasses, but among like tellurides it did worse than assuming none. Other temperatures are unchecked, and many such glasses soften or crystallise below 600 K.", "cautions": ["Some of these results are doubtful; see the notes after them."], "at_300_k_w_per_m_k": 0.149, "along_x_y_and_z_at_300_k_w_per_m_k": [0.133, 0.143, 0.169], "by_temperature_w_per_m_k": {"100 K": 0.14, "150 K": 0.145, "200 K": 0.147, "250 K": 0.148, "300 K": 0.149, "400 K": 0.149, "500 K": 0.149, "600 K": 0.149}, "notes_on_the_results": {"cautions": ["In this cell, some interpolated modes away from Γ are imaginary, and are left out."]}}, "notes_on_the_results": {"remarks": ["1 of the 6 melts showed Bragg peaks at first, and ended amorphous only when cooled again, faster."]}, "run_times": ["r²SCAN+rVV10 relaxation, perturbation theory and Allen–Feldman sums in our DFT code (102 atoms): 3,033 s on 16 vCPUs (AMD EPYC)."]}